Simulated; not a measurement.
{"formula": "Y5Ru4Zn", "space_group": "P4/mmm", "property": "relaxed structure and formation energy", "method": {"name": "r²SCAN", "program": "dft", "known_error": "On alloys and other crystals with few anions or none in our tests, it missed measured formation enthalpies by 0.05 eV per atom and volumes by 1.5% on average. Its competing phases and elements may have used any of our builds. Put on one zero, their energies agreed within 0.13 meV per atom in nine of ten, but about one magnetic run in fifty ended in another state."}, "notes": ["A learned potential took the relaxation's first steps, and DFT finished it. No distortion of lower symmetry was looked for, except any that an order of spins or orbitals brings, so the crystal may be unstable against one.", "The hull is built from a list of measured and predicted phases of these elements, in the same method. Most of those were relaxed by a learned potential and then loosely by DFT, which in a few left the potential's cell as it was.", "In our tests the cohesive energies of 22 transition metals missed by 0.4 eV per atom on average, and a compound carries its elements' errors in proportion.", "The states at the Fermi level are averaged over about 0.1 eV.", "A label such as Y1 counts that element's sites, in the structure's order.", "The formation energy is relative to hcp Y (ferromagnetic in r²SCAN, unlike the real metal; the moments lower that metal by about 40 meV per Y atom), hcp Ru and hcp Zn.", "Our list of phases has no other structure of this formula, so none was compared."], "structure": {"cell": {"a": 3.415, "c": 17.319}, "sites": [["Y", "1a", 0, 0, 0], ["Y", "2g", 0, 0, 0.1943], ["Y", "2g", 0, 0, 0.3879], ["Ru", "2h", 0.5, 0.5, 0.0981], ["Ru", "2h", 0.5, 0.5, 0.2961], ["Zn", "1d", 0.5, 0.5, 0.5]], "relaxed_in": "r²SCAN", "before_relaxation": {"source": "a calculated one from the Alexandria database", "space_group": "P4/mmm", "cell": {"a": 3.435, "c": 17.415}, "sites": [["Y", "1a", 0, 0, 0], ["Y", "2g", 0, 0, 0.194], ["Y", "2g", 0, 0, 0.3879], ["Ru", "2h", 0.5, 0.5, 0.0981], ["Ru", "2h", 0.5, 0.5, 0.2969], ["Zn", "1d", 0.5, 0.5, 0.5]]}}, "values": {"formation_energy_eV_per_atom": -0.338, "energy_above_hull_meV_per_atom": 16, "cohesive_energy_eV_per_atom": 5.06, "band_gap_eV": 0.0, "states_at_fermi_level_per_eV_per_atom": 0.66, "unenhanced_sommerfeld_coefficient_mJ_per_K2_per_mol_of_atoms": 1.56, "density_g_per_cm3": 7.52, "volume_Å3_per_atom": 20.2, "magnetic_order": "none", "dimensions_of_bonding": 3, "is_polar": false, "nearest_neighbours_Å": {"Y–Ru": 2.89, "Y–Zn": 3.1}, "neighbours": {"Y1": "8 Ru at 2.95 Å and 6 Y (2 at 3.37 and 4 at 3.41 Å)", "Y2": "8 Ru (4 at 2.93 and 4 at 2.99 Å) and 6 Y (1 at 3.35, 1 at 3.37 and 4 at 3.41 Å)", "Y3": "4 Ru at 2.89 Å, 4 Zn at 3.10 Å and 5 Y (1 at 3.35 and 4 at 3.41 Å)", "Ru1": "8 Y (4 at 2.93 and 4 at 2.95 Å) and 6 Ru (1 at 3.40, 4 at 3.41 and 1 at 3.43 Å)", "Ru2": "8 Y (4 at 2.89 and 4 at 2.99 Å), 5 Ru (4 at 3.41 and 1 at 3.43 Å) and 1 Zn at 3.53 Å", "Zn": "8 Y at 3.10 Å, 4 Zn at 3.41 Å and 2 Ru at 3.53 Å"}, "lowest_mixture_of_other_formulas": [{"formula": "Y4Ru3Zn", "space_group": "P4/mmm", "share_of_atoms": 0.8, "formation_energy_eV_per_atom": -0.361, "structure_is_from": "Alexandria"}, {"formula": "Y3Ru2", "space_group": "I4/mmm", "share_of_atoms": 0.125, "formation_energy_eV_per_atom": -0.331, "structure_is_by_analogy": true}, {"formula": "YRu2", "space_group": "P6_3/mmc", "share_of_atoms": 0.075, "formation_energy_eV_per_atom": -0.314, "structure_is_from": "the Materials Project"}], "energy_above_that_mixture_meV_per_atom": 16}, "notes_on_the_results": {"notes": ["No lower state came from starting with parallel or opposed spins."]}, "run_times": {"relaxation_and_ground_state": ["The learned potential PET-MAD, first guess at the structure, which DFT may not use (10 atoms): 11 s on 4 vCPUs (AMD EPYC).", "r²SCAN single point, 11 runs: from 10 s (10 atoms, 162 k-points, light settings) to 37 s (20 atoms, 81 k-points, spin-polarised, light settings) on 4 vCPUs (AMD EPYC), summing to 3.6 min.", "r²SCAN single point (20 atoms, 100 k-points, spin-polarised, light settings): 12 s on 16 vCPUs (AMD EPYC).", "r²SCAN relaxation, 2 runs (10 atoms, 4 steps): 10 s (256 k-points) and 11 s (400 k-points) on 16 vCPUs (AMD EPYC).", "r²SCAN single point with band energies (10 atoms, 256 k-points, bands at 126 k-points): 9 s on 16 vCPUs (AMD EPYC).", "Together these used 26 vCPU-minutes."]}}